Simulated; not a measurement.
{"material": "amorphous SiO₂/largely crystalline HfO₂ with an oxide layer of 75% Ge and 25% Ti", "family": "dipole layers between amorphous silica and largely crystalline hafnia", "design": {"dopant": "Ge", "codopant": "Ti", "share": 25}, "added_cations_1e14_per_cm2": {"Ge": 5.44, "Ti": 1.81}, "method": "Learned potentials made this structure. NEP89 quenched the two films, and PET-MAD relaxed them, and then, with every mass set to 25 u, melted the middle of the stack at 5000 K, held it at 3200 K for 4.5 ps, cooled it to 1400 K in 9 ps and then to 100 K, and relaxed it. r²SCAN at 500 eV (PAW, Γ point, dipole correction) then relaxed it for up to 12 steps, towards 0.12 eV/Å. Atoms tagged 0 stayed where the potentials put them, and those tagged 2 moved as one body. The undoped stacks' and crystalline oxides' values were calculated beforehand in the DFT code, with the same PAW files. A threshold shift is the vacuum step of a blank, which is the same stack with a layer of HfO₂, less this stack's.", "check_against_measurements": "This method missed its check: for six elements, differences between mean shifts were 0.32 V off, where 0.25 was allowed and predicting no change gives 0.44. That supports a large change's direction, and not its size. The other quantities are unchecked. No measured shift was compared for Ge. Measured with Ti alone, in other stacks: about +0.25 V for 1 nm of its oxide (Maeng et al., Applied Physics Letters 96, 082905, 2010).", "limits": "There is no silicon channel, gate metal or fixed charge, and the layer was put at the interface by hand. The potentials have no explicit long-range electrostatics. PET-MAD's energies favour large dipoles more than r²SCAN's do, so it probably exaggerates differences between layers. The slab's free faces can set its gap. The melt's height is fixed by an assumed volume for each oxide, which the added thickness mostly repeats.", "note": "This is one small glass. Its step scatters from glass to glass by 0.6 to 1.2 V, depending on the layer, so only the mean of many is a prediction. A state's shares are as the DFT code divides it among the atoms, and another division would give other shares.", "zero_of_the_shifts": "The blank only adds HfO₂ to HfO₂, which should shift nothing, yet its vacuum step lies 0.26 ± 0.05 V from that of the stack with no layer, for an unknown cause. So the zero of these shifts is unsure by about that much, and those from the blank were mostly more negative than the measured ones. This layer's mean shift is negative from the blank and positive from the stack with no layer, so the calculation doesn't show which way it moves a threshold.", "threshold_shift_of_all_cells_V": {"mean": -0.03, "standard_error": 0.064, "cells": 124, "mean_from_the_stack_with_no_layer": 0.237}, "r2SCAN": {"vacuum_step_hafnia_less_silica_eV": -1.458, "slab_gap_eV": 3.732, "highest_filled_state_shares": {"O": 0.95, "Si": 0.0, "Hf": 0.04, "Ge": 0.01, "Ti": 0.0}, "lowest_empty_state_shares": {"O": 0.25, "Si": 0.0, "Hf": 0.04, "Ge": 0.06, "Ti": 0.65}, "threshold_shift_V": -0.219, "largest_force_left_eV_per_angstrom": 0.104, "dopants": {"Ge": {"effective_coordination_number": 4.29, "oxygen_bond_angstrom": 1.781, "share_of_its_oxygens_on_Si": 0.16, "share_of_its_oxygens_on_Hf": 0.68}, "Ti": {"effective_coordination_number": 4.1, "oxygen_bond_angstrom": 1.85, "share_of_its_oxygens_on_Si": 0.0, "share_of_its_oxygens_on_Hf": 0.56}}, "Si_O_Si_bridges": 45, "oxygens_on_one_Si": 6, "O_O_bonds": 0}, "structure_from_the_learned_potentials": {"cell_angstrom": [10.5, 10.5, 29.0], "elements": "O O O O Si O O Si Si Si O O Si O O O O Si Si O O O O O Si Si O Si O O O O O Si Si Si O Si Si Si Si O O O O O O Si O O O O O O O O O O Si Si Si O O Si O O Si O O O Si O O O Hf O O Hf O O O Hf O O Hf O Hf Hf O O O O Hf Hf Hf O O O Hf Hf O O O O O O O Hf Hf Hf Hf O O Hf Hf O O O O Hf O O Hf Hf O Hf O Hf O O O Hf O O O O O O Hf O O O O O O Ge O Ge Ge O Ti Ge O O O O O O O O O O Ti Ge Ge O O O", "tags": "010010111110011101101110100110101000000001110010011010100001000001101110212112121222212221121112211222222211111112221111121121121212121222221211111111111111111111111111", "positions_angstrom": [[6.782, 2.084, 7.494], [9.147, 8.736, 10.64], [2.41, 1.189, 8.291], [6.141, 0.869, 5.254], [1.877, 7.23, 11.83], [6.708, 7.78, 6.522], [5.338, 7.288, 12.237], [10.44, 0.964, 11.504], [0.181, 5.509, 9.801], [4.454, 8.609, 12.606], [2.307, 3.437, 12.269], [4.824, 8.987, 5.375], [7.979, 6.825, 6.941], [4.632, 1.985, 11.931], [4.769, 6.153, 9.827], [1.447, 6.422, 10.461], [10.348, 5.186, 8.176], [2.4, 0.33, 9.678], [8.476, 7.498, 9.851], [9.706, 1.882, 7.896], [1.423, 0.868, 10.834], [6.654, 8.212, 15.664], [9.311, 6.2, 10.326], [5.014, 4.557, 7.691], [5.088, 0.691, 11.073], [10.426, 5.354, 6.56], [1.465, 5.712, 6.109], [0.694, 3.688, 12.185], [2.07, 9.29, 9.339], [2.702, 5.34, 8.386], [0.334, 4.142, 10.664], [10.083, 3.88, 6.004], [10.439, 2.279, 12.425], [9.359, 0.531, 8.731], [7.016, 2.098, 5.881], [4.957, 0.007, 5.982], [5.346, 5.989, 5.432], [6.513, 0.741, 8.351], [1.21, 9.049, 8.014], [5.143, 7.518, 6.042], [9.977, 2.309, 6.35], [6.913, 7.534, 10.194], [10.016, 10.273, 12.508], [2.412, 6.219, 13.038], [9.336, 6.486, 6.065], [7.905, 10.429, 8.37], [3.881, 0.266, 10.153], [2.366, 6.455, 7.259], [0.948, 1.643, 6.015], [5.29, 9.929, 12.084], [6.22, 1.022, 9.946], [7.331, 5.355, 7.13], [8.578, 8.042, 13.162], [8.602, 1.874, 5.541], [3.928, 3.762, 10.16], [1.222, 7.476, 7.805], [6.362, 3.542, 5.481], [3.753, 7.246, 6.905], [2.174, 0.802, 6.695], [5.899, 6.539, 10.919], [5.979, 4.816, 6.411], [10.334, 9.829, 8.29], [5.356, 10.391, 7.58], [4.13, 4.898, 9.007], [1.809, 9.721, 6.667], [3.053, 8.367, 11.772], [3.856, 3.405, 11.772], [3.577, 0.885, 5.875], [9.411, 1.002, 10.267], [6.756, 5.239, 11.392], [9.664, 8.731, 12.184], [8.545, 7.534, 8.26], [7.62, 5.576, 21.919], [0.451, 1.643, 18.305], [2.368, 6.695, 22.216], [2.435, 6.88, 19.826], [2.266, 4.186, 19.635], [9.37, 1.444, 22.217], [0.858, 7.316, 17.762], [7.618, 8.102, 21.727], [4.663, 4.379, 12.806], [4.118, 4.112, 23.316], [4.11, 2.855, 21.733], [5.869, 8.068, 23.679], [2.368, 1.446, 22.217], [0.523, 7.909, 12.325], [5.87, 6.694, 22.211], [4.118, 9.361, 23.314], [2.371, 5.261, 23.746], [6.93, 2.262, 17.85], [7.315, 3.1, 13.263], [0.616, 8.102, 21.73], [7.669, 8.647, 19.673], [2.315, 0.335, 18.243], [4.062, 3.027, 19.632], [5.872, 5.26, 23.74], [0.617, 2.852, 21.735], [5.852, 2.608, 15.544], [4.626, 8.426, 16.166], [5.87, 1.444, 22.216], [9.37, 2.817, 23.688], [2.366, 8.068, 23.685], [5.869, 0.008, 23.742], [2.37, 0.01, 23.744], [4.118, 0.329, 21.924], [7.618, 2.852, 21.732], [2.474, 1.655, 19.993], [9.143, 5.874, 18.263], [7.71, 9.878, 16.356], [7.326, 3.142, 19.602], [4.297, 8.458, 19.543], [5.001, 7.248, 17.908], [9.569, 6.894, 20.007], [0.619, 9.357, 23.314], [7.62, 9.356, 23.313], [9.37, 0.007, 23.744], [5.911, 6.952, 20.091], [2.411, 9.486, 19.808], [9.494, 9.55, 20.19], [0.448, 3.249, 19.576], [5.764, 1.851, 20.156], [7.62, 0.327, 21.926], [2.268, 5.67, 18.156], [8.112, 7.133, 14.814], [9.368, 8.065, 23.682], [0.719, 8.262, 19.654], [7.232, 5.096, 18.146], [7.621, 4.11, 23.312], [3.976, 1.799, 17.843], [9.368, 5.259, 23.742], [5.705, 10.434, 16.513], [0.62, 4.109, 23.319], [3.694, 9.357, 17.73], [5.868, 2.82, 23.684], [1.723, 10.204, 16.286], [0.62, 0.326, 21.924], [0.621, 5.574, 21.926], [2.368, 2.819, 23.689], [9.371, 6.693, 22.212], [4.11, 8.104, 21.73], [9.217, 1.752, 20.079], [4.118, 5.578, 21.925], [5.907, 9.53, 19.649], [8.085, 7.654, 18.029], [8.202, 10.396, 18.209], [9.704, 0.419, 18.986], [6.975, 5.637, 14.226], [10.31, 4.604, 15.118], [6.405, 4.567, 12.965], [3.383, 6.727, 16.032], [7.626, 2.563, 14.962], [5.662, 5.716, 18.738], [0.456, 4.746, 18.063], [0.399, 9.722, 18.239], [0.052, 4.671, 13.35], [5.727, 4.343, 19.994], [9.326, 8.829, 15.794], [1.112, 7.751, 14.972], [4.177, 4.786, 18.175], [9.136, 4.223, 19.603], [9.274, 3.292, 15.551], [7.998, 0.832, 15.093], [0.632, 8.795, 16.358], [2.204, 6.421, 14.765], [5.531, 1.644, 16.98], [9.377, 5.936, 15.908], [1.497, 4.974, 15.594], [4.23, 8.686, 14.209]]}, "structure_after_r2SCAN": {"cell_angstrom": [10.5, 10.5, 29.0], "elements": "O O O O Si O O Si Si Si O O Si O O O O Si Si O O O O O Si Si O Si O O O O O Si Si Si O Si Si Si Si O O O O O O Si O O O O O O O O O O Si Si Si O O Si O O Si O O O Si O O O Hf O O Hf O O O Hf O O Hf O Hf Hf O O O O Hf Hf Hf O O O Hf Hf O O O O O O O Hf Hf Hf Hf O O Hf Hf O O O O Hf O O Hf Hf O Hf O Hf O O O Hf O O O O O O Hf O O O O O O Ge O Ge Ge O Ti Ge O O O O O O O O O O Ti Ge Ge O O O", "tags": "010010111110011101101110100110101000000001110010011010100001000001101110212112121222212221121112211222222211111112221111121121121212121222221211111111111111111111111111", "positions_angstrom": [[6.782, 2.084, 7.494], [9.197, 8.745, 10.558], [2.41, 1.189, 8.291], [6.141, 0.869, 5.254], [1.967, 7.246, 11.618], [6.708, 7.78, 6.522], [5.419, 7.248, 12.209], [10.422, 0.951, 11.502], [0.162, 5.484, 9.775], [4.5, 8.573, 12.428], [2.341, 3.393, 12.234], [4.824, 8.987, 5.375], [7.979, 6.825, 6.941], [4.677, 1.977, 11.94], [4.757, 6.173, 9.8], [1.432, 6.408, 10.332], [10.348, 5.186, 8.176], [2.398, 0.33, 9.675], [8.494, 7.489, 9.842], [9.706, 1.882, 7.896], [1.402, 0.827, 10.832], [6.668, 8.246, 15.282], [9.305, 6.178, 10.334], [5.014, 4.557, 7.691], [5.113, 0.7, 11.052], [10.426, 5.354, 6.56], [1.465, 5.712, 6.109], [0.736, 3.655, 12.114], [2.091, 9.29, 9.32], [2.702, 5.34, 8.386], [0.371, 4.105, 10.601], [10.083, 3.88, 6.004], [10.46, 2.272, 12.411], [9.359, 0.531, 8.731], [7.016, 2.098, 5.881], [4.957, 0.007, 5.982], [5.346, 5.989, 5.432], [6.513, 0.741, 8.351], [1.21, 9.049, 8.014], [5.143, 7.518, 6.042], [9.977, 2.309, 6.35], [6.93, 7.546, 10.165], [9.969, 10.262, 12.498], [2.494, 6.191, 12.787], [9.336, 6.486, 6.065], [7.905, 10.429, 8.37], [3.872, 0.312, 10.168], [2.366, 6.455, 7.259], [0.948, 1.643, 6.015], [5.362, 9.899, 11.994], [6.225, 1.053, 9.927], [7.331, 5.355, 7.13], [8.725, 7.859, 12.983], [8.602, 1.874, 5.541], [3.952, 3.752, 10.148], [1.222, 7.476, 7.805], [6.362, 3.542, 5.481], [3.753, 7.246, 6.905], [2.174, 0.802, 6.695], [5.927, 6.521, 10.857], [5.979, 4.816, 6.411], [10.334, 9.829, 8.29], [5.356, 10.391, 7.58], [4.13, 4.898, 9.007], [1.809, 9.721, 6.667], [3.202, 8.295, 11.477], [3.891, 3.388, 11.756], [3.577, 0.885, 5.875], [9.397, 1.016, 10.264], [6.762, 5.196, 11.268], [9.753, 8.714, 12.084], [8.545, 7.534, 8.26], [7.649, 5.463, 21.487], [0.475, 1.543, 17.884], [2.397, 6.582, 21.784], [2.473, 6.781, 19.416], [2.296, 4.082, 19.188], [9.399, 1.33, 21.785], [0.934, 7.249, 17.372], [7.647, 7.989, 21.295], [4.703, 4.375, 12.769], [4.147, 3.998, 22.884], [4.139, 2.742, 21.3], [5.898, 7.954, 23.246], [2.397, 1.333, 21.785], [0.708, 8.071, 12.124], [5.899, 6.58, 21.778], [4.146, 9.247, 22.882], [2.4, 5.148, 23.313], [6.997, 2.162, 17.345], [7.451, 3.117, 13.053], [0.644, 7.988, 21.297], [7.728, 8.525, 19.248], [2.35, 0.251, 17.87], [4.082, 2.962, 19.212], [5.9, 5.146, 23.307], [0.645, 2.739, 21.302], [5.816, 2.626, 15.136], [4.67, 8.403, 15.861], [5.898, 1.331, 21.783], [9.398, 2.703, 23.255], [2.395, 7.955, 23.253], [5.897, -0.105, 23.31], [2.398, -0.103, 23.311], [4.147, 0.216, 21.491], [7.647, 2.738, 21.299], [2.489, 1.565, 19.576], [9.137, 5.739, 17.904], [7.702, 9.919, 15.943], [7.349, 3.01, 19.162], [4.341, 8.352, 19.165], [5.083, 7.178, 17.512], [9.568, 6.817, 19.598], [0.647, 9.244, 22.882], [7.648, 9.243, 22.88], [9.398, -0.107, 23.312], [5.936, 6.817, 19.678], [2.425, 9.398, 19.426], [9.537, 9.451, 19.781], [0.478, 3.143, 19.158], [5.798, 1.739, 19.697], [7.648, 0.214, 21.493], [2.285, 5.579, 17.699], [8.177, 7.084, 14.668], [9.397, 7.952, 23.25], [0.768, 8.166, 19.244], [7.247, 4.958, 17.716], [7.649, 3.997, 22.88], [3.974, 1.76, 17.425], [9.397, 5.146, 23.309], [5.69, 10.427, 16.082], [0.648, 3.995, 22.886], [3.774, 9.331, 17.406], [5.897, 2.706, 23.251], [1.801, 10.073, 15.892], [0.648, 0.212, 21.492], [0.65, 5.461, 21.493], [2.396, 2.706, 23.257], [9.4, 6.58, 21.78], [4.139, 7.991, 21.297], [9.233, 1.639, 19.651], [4.147, 5.465, 21.492], [5.961, 9.401, 19.279], [8.084, 7.504, 17.597], [8.219, 10.281, 17.818], [9.733, 0.313, 18.571], [7.037, 5.563, 14.133], [10.395, 4.542, 14.993], [6.451, 4.54, 12.851], [3.379, 6.701, 15.78], [7.671, 2.596, 14.764], [5.692, 5.611, 18.31], [0.46, 4.65, 17.683], [0.434, 9.634, 17.837], [0.119, 4.688, 13.239], [5.759, 4.221, 19.563], [9.33, 8.835, 15.486], [1.02, 7.57, 14.653], [4.21, 4.704, 17.75], [9.148, 4.101, 19.23], [9.341, 3.253, 15.429], [8.044, 0.869, 14.718], [0.653, 8.726, 15.992], [2.245, 6.362, 14.498], [5.506, 1.63, 16.537], [9.456, 5.884, 15.719], [1.611, 4.905, 15.409], [4.093, 8.664, 13.98]]}, "run_times": ["melt and quench of 2 cells with the learned potential PET-MAD, 64 runs (168 atoms): 2,478 to 6,967 s each on 4 vCPUs (AMD EPYC, Intel Xeon).", "r²SCAN relaxation, 127 runs (168 atoms): 91 to 1,007 s each on 16 vCPUs (AMD EPYC, Intel Xeon).", "HSE06 single point, 4 runs (168 atoms): 656 to 1,028 s each on 16 vCPUs (AMD EPYC, Intel Xeon)."]}